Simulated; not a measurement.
{"material": "amorphous In₂O₃", "defect": "S in place of O", "method": "These results are calculated by density functional theory, in the hybrid HSE06 unless a key names another functional. The film is modelled by 6 periodic cells, with no surface, which were chosen from 8 for a low energy and a wide gap. First the learned potential PET-MAD-S 1.6 quenched them from the melt at about 60 K/ps, with springs to keep hot anions from pairing. r²SCAN then aged each by keeping whichever of over 100 local disturbances lowered it, and r²SCAN+rVV10 relaxed it to zero stress. Plain r²SCAN then relaxed its atoms once more. Each site is a random O atom of a cell. The film only relaxes about the defect, and isn't melted or annealed with it, so an impurity that was there during growth may be bonded otherwise. Our plane-wave PAW DFT code relaxed each charge at fixed volume and spin, first in r²SCAN (500 eV) from distorted starts and from the neighbouring charges' structures, and then in HSE06 (450 eV) from the best of those, at the k-point (¼, ¼, ¼), with Γ too for the band edges. Spin–orbit coupling and zero-point motion are left out. Charged cells have Kumagai and Oba's correction, and vertical levels that of Gake et al., both in our own code, with the film's dielectric constants from perturbation theory in r²SCAN, at Γ in one to three of its cells.", "known_error": "In our tests, mostly on vacancies, H and main-group guests in oxides and nitrides, a site's thermodynamic level in HSE06 moved by 0.05 eV in VASP at the same structures (root mean square), by 0.2 in a cell four times as large, and by 0.2 with 60% more starts, which moved a mean of six sites by 0.1. Most hardly moved, and a few by 1 eV or more. Those starts moved HSE06's vertical levels by 0.4 eV, and formation energies in both HSE06 and r²SCAN by 0.2, apart from two sites in Si₃N₄. Where we compared them, HSE06's gaps of such cells lay from about 1.5 eV under measured ones (SiO₂ and AlN) to about 1 over (Nb₂O₅), so whether a level near an edge is in a real film's gap isn't settled.", "check_against_measurements": "In HSE06, eleven vertical levels in amorphous oxides were 0.9 eV from measured absorption, photoemission and detrapping energies (root mean square), which misses our bar of 0.6, though an absorption also has the attraction that these leave out. The error in a change was 1.2 eV, against 2.1 for predicting none. HSE06's thermodynamic levels in two silicate glasses failed against redox potentials in melts: under 80% of pairs were in order, and changes were worse than predicting none. A melt compensates each charge and these cells don't, and the errors follow the defect's charge, by about 1 eV for each unit.", "definitions": "A level is the Fermi level at which two relaxed charges are equal in energy, whatever barrier lies between them. A vertical level keeps the atoms of its first charge, and has no attraction between electron and hole. Each method's edges are its own highest filled and lowest empty levels of the same cell with nothing added. They can be tail states, and they and the film's own traps can lie on the miscoordinated atoms that a fast quench leaves. U is the level at which a charge gains an electron less that at which it loses one. It is given only at sites where every carrier is on or beside the defect, so its mean needn't be the difference of the mean levels. A carrier counts as spread if under about half of it lies in a sphere of 15 atoms' volume. So small a cell can't hold a shallow, hydrogen-like state. A state with no unpaired electron is spin-restricted. Each method has its own state of each charge, which is the lowest that it found, except that one with a spread carrier has to be 0.7 eV lower to count, and one with a carrier trapped elsewhere 0.5 eV. Charges that weren't tried can be lower, as the film itself can trap further carriers. A bond is any contact within 0.45 Å of the covalent radii's sum that no third atom bridges at over 80°. Formation energies have the Fermi level at the method's own valence edge, and exchange atoms with orthorhombic S₈ and O₂ molecules. They leave out what the glass itself gained, where undoing the defect shows a gain. An atom's spin or share is that in its Voronoi cell.", "charges_tried": ["+2", "+1", "0", "−1"], "site": "5 of 6", "place_angstrom": [9.57, 11.17, 3.2], "bonds_of_the_O_that_was_there_in_r2scan": "In at 2.13, In at 2.17, In at 2.19, In at 2.25 Å", "the_host_cells_atoms_by_number_of_bonds_in_r2scan": {"In": {"4": 1, "5": 16, "6": 25}, "O": {"3": 18, "4": 45}}, "structure_before_relaxing_made_from_the_r2scan_host": {"lattice_angstrom": [[11.082, 0.088, -0.515], [0.084, 11.219, 0.023], [-0.516, 0.017, 11.372]], "positions_angstrom": {"In1": [3.21, 7.1, 1.6], "In2": [7.76, 7.06, 2.15], "In3": [7.23, 2.77, 7.62], "In4": [1.59, 1.68, 11.07], "In5": [4.67, 5.06, 7.81], "In6": [4.17, 2.0, 8.85], "In7": [0.44, 5.51, 0.31], "In8": [4.69, 6.57, 4.82], "In9": [-0.03, 9.4, 11.03], "In10": [6.62, 4.74, 10.38], "In11": [10.27, 2.87, 4.94], "In12": [2.03, 4.19, 6.14], "In13": [7.79, 0.8, 4.27], "In14": [5.88, 9.59, 2.87], "In15": [7.46, 8.31, 5.59], "In16": [10.37, 0.81, 7.76], "In17": [8.93, 3.39, 1.87], "In18": [9.41, 5.43, 7.63], "In19": [0.04, 0.72, 2.55], "In20": [10.26, 8.63, 7.57], "In21": [7.61, 4.67, 4.9], "In22": [3.17, 10.27, 1.17], "In23": [5.38, -0.2, 6.3], "In24": [1.41, 6.4, 8.99], "In25": [2.42, 9.97, 8.76], "In26": [5.77, 4.24, 2.2], "In27": [1.27, 4.18, 2.99], "In28": [5.88, 1.47, 0.74], "In29": [9.35, 2.78, 10.25], "In30": [10.54, 6.9, 4.77], "In31": [8.58, 10.85, 1.21], "In32": [5.67, 8.15, 8.27], "In33": [0.11, 8.11, 2.44], "In34": [7.49, 10.87, 8.99], "In35": [2.67, 9.39, 4.57], "In36": [10.71, 10.42, 4.84], "In37": [3.27, 1.39, 3.31], "In38": [5.89, 9.52, -0.27], "In39": [2.15, 0.8, 6.39], "In40": [2.9, 4.56, 11.06], "In41": [8.24, 7.45, 10.25], "In42": [4.92, 3.01, 5.35], "O43": [6.7, 10.21, 4.72], "O44": [1.82, 8.74, 1.4], "O45": [0.97, 8.45, 9.26], "O46": [10.6, 10.17, 0.95], "O47": [9.93, 4.34, 0.31], "O48": [9.5, 8.92, 5.66], "O49": [8.37, 2.82, 3.85], "O50": [9.68, 10.19, 8.94], "O51": [6.86, 9.66, 7.29], "O52": [3.96, 1.11, 5.29], "O53": [8.23, 4.2, 9.09], "O54": [4.55, 5.49, 1.16], "O55": [7.71, 6.32, 0.2], "O56": [0.66, 10.52, 7.33], "O57": [10.6, 7.63, -0.2], "O58": [1.55, 10.74, 10.7], "O59": [6.84, 0.37, 2.34], "O60": [4.86, 2.38, 2.39], "O61": [2.57, 0.8, 8.45], "O62": [7.72, 5.04, 2.74], "O63": [6.73, 0.17, 10.93], "O64": [2.75, 3.33, 4.2], "O65": [5.63, 3.45, 9.09], "O66": [1.21, 6.13, 2.27], "O67": [6.93, 8.95, 9.85], "O68": [3.42, 7.65, 3.67], "O69": [1.97, 0.9, 1.71], "O70": [6.42, 7.64, 3.71], "O71": [8.74, 7.32, 8.28], "O72": [7.42, 9.04, 1.39], "O73": [0.33, 4.84, 4.98], "O74": [9.01, 3.77, 6.41], "O75": [10.92, 2.77, 2.84], "O76": [11.05, 2.01, 9.34], "O77": [1.33, 0.1, 4.44], "O78": [5.76, 7.34, 6.39], "O79": [4.69, 11.21, 0.14], "O80": [4.67, 8.66, 1.22], "O81": [0.08, 6.66, 7.31], "O82": [2.88, 4.98, 8.99], "O83": [5.43, 4.7, 4.19], "O84": [6.99, 3.3, 0.66], "O85": [9.53, 1.6, 0.71], "O86": [5.79, 12.0, 8.19], "O87": [5.74, 6.25, 9.14], "O88": [3.49, 2.55, 10.79], "O89": [9.59, 0.9, 5.74], "O90": [1.75, 3.68, 0.8], "O91": [9.65, 7.33, 2.91], "O92": [4.15, 9.03, 9.37], "O93": [0.89, 2.47, 6.62], "O94": [6.27, 4.3, 6.54], "O95": [0.7, 8.58, 4.52], "O96": [3.92, 10.51, 3.19], "O97": [3.43, 9.99, 6.46], "O98": [1.84, 6.4, 11.13], "O99": [6.57, 1.68, 5.75], "O100": [8.49, 1.46, 8.64], "O101": [3.35, 5.79, 6.27], "O102": [3.7, 3.16, 7.07], "O103": [-0.19, 5.17, 9.62], "O104": [8.58, 6.38, 5.56], "S105": [9.57, 11.17, 3.2]}}, "gap_in_hse06_ev": 2.21, "gap_in_r2scan_ev": 1.24, "levels": [{"charges": "+2/+1", "above_valence_edge_in_hse06_ev": 2.6, "below_conduction_edge_in_hse06_ev": -0.39, "above_valence_edge_in_r2scan_ev": 1.56, "notes_on_hse06": ["Here it lies above the conduction edge, so charge +1 is at best metastable."]}, {"charges": "+1/0", "above_valence_edge_in_hse06_ev": 0.86, "below_conduction_edge_in_hse06_ev": 1.35, "above_valence_edge_in_r2scan_ev": 0.33}, {"charges": "0/−1", "above_valence_edge_in_hse06_ev": null, "below_conduction_edge_in_hse06_ev": null, "notes_on_hse06": ["Here there is no value, as a carrier is spread over the cell at charge −1."]}, {"charges": "+2/0", "above_valence_edge_in_hse06_ev": 1.73, "below_conduction_edge_in_hse06_ev": 0.48, "above_valence_edge_in_r2scan_ev": 0.94}], "vertical_levels": [{"from_charge": "+1", "to_charge": "+2", "above_valence_edge_in_hse06_ev": -0.17, "below_conduction_edge_in_hse06_ev": 2.38, "notes_on_hse06": ["Here it lies within the valence band."]}, {"from_charge": "+1", "to_charge": "0", "above_valence_edge_in_hse06_ev": 2.19, "below_conduction_edge_in_hse06_ev": 0.02}], "u_by_charge_in_hse06_ev": {"+1": -1.74}, "states_in_hse06": [{"charge": "+2", "unpaired_electrons": 0, "carriers": "on or beside the defect", "lowest_of_the_charges_tried_at_fermi_levels": "below 1.73 eV", "formation_energy_in_r2scan_ev": 1.43, "correction_included_in_hse06_ev": 0.45, "bonds_of_the_added_S": "O at 1.66, In at 2.47, In at 2.48 Å", "new_bonds_between_anions": ["O46–S105 at 1.66 Å"], "unpaired_electrons_tried_in_either_method": [0, 2], "starts": {"HSE06": 2, "r²SCAN": 12}, "largest_force_ev_per_angstrom": 0.024, "relaxed_positions_of_atoms_that_moved_over_0.15_angstrom": {"In2": [7.91, 7.15, 2.09], "In3": [7.34, 2.63, 7.43], "In4": [1.35, 1.7, 11.34], "In7": [0.42, 5.28, 0.32], "In9": [0.15, 9.23, 11.06], "In10": [6.58, 4.92, 10.39], "In11": [10.26, 3.05, 4.93], "In12": [1.9, 4.27, 6.62], "In13": [7.72, 0.97, 4.08], "In15": [7.44, 8.39, 5.44], "In16": [10.85, 1.18, 7.81], "In17": [8.93, 3.58, 1.93], "In18": [9.2, 5.44, 7.74], "In19": [0.06, 0.95, 2.99], "In23": [5.51, -0.08, 6.24], "In24": [1.19, 6.41, 9.07], "In27": [1.54, 4.14, 3.09], "In28": [5.73, 1.66, 0.64], "In29": [8.91, 2.51, 10.45], "In30": [10.46, 6.84, 4.9], "In31": [8.31, 11.1, 0.83], "In32": [5.81, 8.23, 8.19], "In33": [0.39, 7.73, 2.62], "In34": [7.7, 10.92, 8.82], "In36": [10.9, 10.31, 4.99], "In37": [3.41, 1.35, 3.28], "In38": [5.76, 9.15, -0.34], "In39": [2.35, 1.0, 6.35], "In40": [3.04, 4.43, 10.87], "In41": [8.43, 7.86, 10.3], "In42": [4.76, 3.14, 5.42], "O43": [6.77, 10.33, 4.6], "O46": [10.19, 10.15, 0.44], "O47": [9.79, 4.26, 0.21], "O49": [8.36, 3.02, 3.88], "O50": [9.52, 9.71, 9.27], "O52": [4.12, 1.1, 5.21], "O53": [7.92, 3.87, 9.11], "O55": [7.75, 6.58, 0.08], "O56": [0.37, 10.47, 7.51], "O57": [10.74, 7.46, -0.09], "O59": [6.87, 0.55, 2.22], "O60": [4.8, 2.49, 2.3], "O61": [2.39, 0.78, 8.44], "O63": [7.33, 0.98, 10.46], "O64": [2.77, 3.12, 4.33], "O65": [4.84, 3.92, 9.61], "O66": [1.44, 5.97, 2.27], "O67": [6.89, 9.22, 9.85], "O69": [1.91, 0.84, 1.9], "O70": [6.51, 7.74, 3.58], "O71": [8.52, 7.3, 8.31], "O72": [7.39, 9.19, 1.26], "O73": [0.41, 4.83, 5.29], "O75": [10.95, 3.07, 2.89], "O76": [10.76, 1.94, 9.69], "O77": [1.44, 0.08, 4.63], "O78": [5.7, 7.54, 6.26], "O79": [5.05, 11.03, 0.27], "O81": [-0.12, 6.71, 7.42], "O82": [2.49, 4.92, 8.6], "O85": [9.52, 1.6, 1.15], "O86": [5.86, 12.29, 8.12], "O87": [5.69, 6.39, 9.1], "O88": [3.3, 2.29, 10.84], "O89": [9.8, 0.82, 4.37], "O91": [9.81, 6.96, 2.93], "O93": [0.64, 2.31, 6.79], "O94": [6.14, 4.22, 6.7], "O95": [0.82, 8.48, 4.72], "O98": [1.88, 6.19, 11.05], "O99": [6.59, 1.78, 5.6], "O100": [8.77, 1.15, 7.82], "O101": [3.53, 5.51, 6.13], "O102": [3.47, 2.88, 7.07], "O103": [-0.37, 5.14, 9.64], "S105": [10.32, 9.99, 2.09]}}, {"charge": "+1", "unpaired_electrons": 1, "carriers": "on or beside the defect", "formation_energy_in_r2scan_ev": 2.99, "correction_included_in_hse06_ev": 0.19, "bonds_of_the_added_S": "In at 2.44, In at 2.53, In at 2.54, In at 2.60 Å", "atoms_with_most_spin": [{"atom": "S105", "spin": 0.44}, {"atom": "O46", "spin": 0.33, "from_the_added_atom_angstrom": 2.3, "bonds": "In at 2.19, In at 2.21, In at 2.33, In at 2.41 Å"}], "other_minima": [{"uncorrected_energy_over_this_in_hse06_ev": 0.17, "unpaired_electrons": 1, "carriers": "some spread over the cell"}], "unpaired_electrons_tried_in_either_method": [1], "starts": {"HSE06": 2, "r²SCAN": 16}, "largest_force_ev_per_angstrom": 0.026, "relaxed_positions_of_atoms_that_moved_over_0.15_angstrom": {"In3": [7.3, 2.64, 7.44], "In4": [1.38, 1.71, 11.26], "In7": [0.41, 5.34, 0.37], "In9": [0.0, 9.29, 11.19], "In10": [6.56, 4.89, 10.38], "In12": [1.9, 4.29, 6.6], "In14": [5.97, 9.67, 2.77], "In16": [10.59, 1.24, 7.57], "In18": [9.22, 5.44, 7.7], "In19": [0.09, 0.74, 2.7], "In20": [10.1, 8.66, 7.75], "In24": [1.18, 6.41, 9.12], "In25": [2.28, 9.99, 8.87], "In27": [1.41, 4.16, 3.13], "In29": [9.1, 2.6, 10.25], "In31": [8.51, 10.93, 0.89], "In32": [5.6, 8.26, 8.16], "In33": [0.21, 7.97, 2.58], "In36": [10.95, 10.32, 5.15], "In37": [3.43, 1.39, 3.24], "In38": [5.68, 9.1, -0.31], "In39": [2.38, 0.98, 6.36], "In40": [3.04, 4.41, 10.96], "In41": [8.3, 7.79, 10.3], "In42": [4.74, 3.2, 5.42], "O45": [0.86, 8.44, 9.4], "O47": [9.82, 4.25, 0.2], "O50": [9.35, 9.73, 9.47], "O52": [4.11, 1.17, 5.18], "O53": [7.93, 3.95, 9.07], "O55": [7.69, 6.5, 0.11], "O56": [0.41, 10.46, 7.68], "O57": [10.62, 7.51, -0.03], "O59": [6.93, 0.45, 2.24], "O60": [4.89, 2.41, 2.23], "O63": [6.94, 0.7, 10.71], "O64": [2.8, 3.19, 4.23], "O65": [4.82, 3.94, 9.63], "O67": [6.74, 9.09, 9.81], "O71": [8.56, 7.28, 8.34], "O72": [7.41, 9.09, 1.23], "O73": [0.4, 4.8, 5.18], "O76": [10.94, 2.07, 9.44], "O77": [1.39, 0.07, 4.63], "O78": [5.72, 7.5, 6.27], "O79": [4.92, 10.97, 0.26], "O80": [4.6, 8.5, 1.28], "O81": [-0.07, 6.68, 7.42], "O82": [2.49, 4.98, 8.56], "O85": [9.64, 1.55, 0.8], "O86": [5.86, 12.31, 8.13], "O87": [5.67, 6.41, 9.08], "O88": [3.32, 2.29, 10.85], "O89": [9.67, 0.93, 5.51], "O91": [9.71, 7.22, 3.0], "O92": [3.97, 8.9, 9.3], "O93": [0.77, 2.39, 6.79], "O94": [6.16, 4.24, 6.69], "O95": [0.82, 8.49, 4.69], "O98": [1.88, 6.17, 11.1], "O99": [6.58, 1.78, 5.63], "O100": [8.64, 1.31, 8.39], "O101": [3.58, 5.46, 6.06], "O102": [3.51, 2.93, 7.1], "O103": [-0.4, 5.18, 9.69], "S105": [9.55, 10.45, 3.16]}}, {"charge": "0", "unpaired_electrons": 0, "lowest_of_the_charges_tried_at_fermi_levels": "above 1.73 eV", "formation_energy_in_r2scan_ev": 3.32, "bonds_of_the_added_S": "In at 2.38, In at 2.44, In at 2.49, In at 2.51 Å", "unpaired_electrons_tried_in_either_method": [0], "starts": {"HSE06": 1, "r²SCAN": 9}, "largest_force_ev_per_angstrom": 0.009, "relaxed_positions_of_atoms_that_moved_over_0.15_angstrom": {"In13": [7.59, 0.86, 4.18], "In20": [10.2, 8.51, 7.65], "In31": [8.5, 10.85, 0.93], "In36": [10.9, 10.37, 5.07], "O46": [10.57, 10.22, 0.77], "O56": [0.78, 10.55, 7.45], "O63": [6.61, 0.22, 10.79], "O89": [9.73, 0.9, 5.83], "S105": [9.44, 10.7, 3.23]}}, {"charge": "−1", "unpaired_electrons": 1, "carriers": "some spread over the cell", "bonds_of_the_added_S": "In at 2.38, In at 2.44, In at 2.49, In at 2.52 Å", "atoms_with_most_spin": [{"atom": "In4", "spin": 0.02, "from_the_added_atom_angstrom": 6.0, "bonds": "O at 2.04, O at 2.10, O at 2.17, O at 2.20, O at 2.35 Å"}], "unpaired_electrons_tried_in_either_method": [1], "starts": {"HSE06": 3, "r²SCAN": 11}, "largest_force_ev_per_angstrom": 0.007, "relaxed_positions_of_atoms_that_moved_over_0.15_angstrom": {"In13": [7.6, 0.86, 4.19], "In20": [10.2, 8.51, 7.65], "In31": [8.5, 10.85, 0.92], "In36": [10.9, 10.37, 5.07], "O46": [10.57, 10.21, 0.77], "O56": [0.78, 10.56, 7.44], "O63": [6.61, 0.22, 10.78], "O89": [9.72, 0.9, 5.82], "S105": [9.43, 10.69, 3.22]}}]}